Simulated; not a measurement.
{"formula": "La2Co2Cl", "space_group": "P-6m2", "property": "optical response and colour of a metal", "method": {"name": "r²SCAN", "program": "dft", "known_error": "In our tests on 21 metals, its reflectance near 633 nm missed the measured one by 4 percentage points in the median, but by 19 to 28 in copper, TiN and AuAl₂, and in an earlier test by 38 in VN."}, "notes": ["The spectrum is that of independent particles, without local fields or spin–orbit coupling. The free electrons' damping isn't calculated, but taken as 0.1 eV. The transitions between bands are smeared by 0.1 eV, and their lifetimes, which would smooth peaks and dips, are left out.", "A reflectance is a flat surface's at normal incidence, and the colour is that of its mirror reflection in daylight. They and ε are means over polarisations. The film is free-standing and has that mean ε, and the sunlight is AM1.5G. The sphere is far smaller than the wavelength, and a value for a range is a mean over photon energy. The dip is the lowest clear local minimum from 390 to 750 nm, and its place is only rough.", "These are the figures of the magnetic order that is given, and can change much with that order. The plasma energy and colour can be far off if the moments are false. r²SCAN misplaces the f levels of La, so the transitions from or to them are unreliable.", "The lowest plasmon is taken as the first energy at which ε₁ rises through zero with an ε₂ under 2, or under 5 if that zero is sharp. The strongest peak of energy loss can lie far higher. Over 8 eV ε₁ often grazes zero, so the plasmon can be many eV wide, and another zero could have counted. Its energy hasn't been tested against measurement.", "The remaining notes are on the crystal's structure and ground state.", "r²SCAN can give a metal moments that are too large, or that the real one lacks, and can choose the wrong order."], "caution": "The crystal's structure or ground state is in some doubt; see the notes after the results.", "structure": {"cell": {"a": 4.04, "c": 8.414}, "sites": [["La", "2g", 0, 0, 0.2301], ["Co", "1c", "1/3", "2/3", 0], ["Co", "1e", "2/3", "1/3", 0], ["Cl", "1d", "1/3", "2/3", 0.5]], "relaxed_in": "r²SCAN", "starting_structure": "a calculated one, made by putting other elements into a structure from the Materials Project or the Crystallography Open Database and relaxing it with the learned potential PET-OMat"}, "values": {"unscreened_plasma_energy_of_free_electrons_eV": 2.16, "least_unscreened_plasma_energy_over_polarisations_eV": 1.12, "polarisation_of_plasmon_and_onset": "across c", "lowest_plasmon_eV": 9.3, "interband_onset_eV": null, "reflectance_percent": {"450 nm": 42, "550 nm": 47, "633 nm": 43, "650 nm": 40}, "permittivity_at_633_nm": {"ε1": 11, "ε2": 16}, "dip_in_reflectance": {"wavelength_nm": 700, "reflectance_percent": 35}, "interband_ε2": {"0.5 eV": 28, "0.75 eV": 20, "1 eV": 19, "1.25 eV": 17, "1.5 eV": 16, "2 eV": 18, "3 eV": 13, "5 eV": 5.1}, "colour_CIELAB": {"L*": 74, "a*": -3, "b*": 4, "C*": 5}, "sunlight_absorbed_by_an_opaque_piece_percent": 54, "daylight_through_a_10_nm_film_percent": 29, "width_of_hyperbolic_range_eV": 0.0, "absorption_of_a_small_sphere_in_water_um2_per_um3": {"400 to 700 nm": 15, "700 to 1350 nm": 6.9}, "mean_interband_ε2_from_800_to_2500_nm": 20}, "ground_state": {"method": "r²SCAN", "program": "dft", "energy_above_hull_meV_per_atom": 0, "magnetic_order": "ferromagnetic", "kind_of_order_is_decided_in_this_method": false}, "notes_on_the_results": {"notes": ["The free electrons' plasma energy is 2.16 eV (2.5 across c and 1.1 along c). The plasmon is given for light polarised across c, where the crystal conducts best. That polarisation's ε₁ first rises through zero at 0.45 eV, but with an ε₂ of 44 that is too damped to count as a plasmon. The lowest zero that is sharp, or has little loss, is the plasmon at 9.30 eV.", "Up to 8 eV, the mean ε₂ of the transitions between bands has a local peak of 19 at 2.1 eV. For light polarised across c, the ε₂ of the transitions between bands is already over 1 at 0.3 eV, the lowest energy that is looked at, so no onset is given. A clear window, in which it stays under 1 just above the plasmon, is looked for only where the plasmon lies under 5 eV.", "At 633 nm, by axis, ε is 12 + 20i across c and 8.1 + 6.7i along c. Depending on the polarisation, it reflects 49% across c and 31% along c, a contrast of 18 points.", "Between 0.5 and 5 eV, a small sphere of it in water absorbs with its most prominent peak at 1.68 eV, where its cross-section for each volume is 11 μm² per μm³ and ε is 2.7 + 12i for the polarisation that absorbs most. By 5 eV that cross-section has risen further, to 90. The sphere's plasmon needs ε₁ near −3.5 and a small ε₂.", "From 2.93 eV to 5.12 eV, ε₁ is negative for one polarisation and positive for another, and that is the widest of several such stretches. But to count as hyperbolic it has to be larger in size than ε₂ in both, and no such range is 0.05 eV wide. Within that stretch it comes nearest at 4.16 eV, where ε is −1.9 + 5.7i across c and 2.1 + 6.8i along c.", "The remaining notes are on the crystal's structure and ground state.", "The magnetic order is undecided, since the lowest states are too close to rank with confidence."]}, "run_times": {"this_property": ["r²SCAN single point with independent-particle optics (5 atoms, 864 k-points, 101 bands, k·p interpolation between the k-points, spin-polarised): 2.1 min on 4 vCPUs (AMD EPYC)."]}}